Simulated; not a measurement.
{"formula": "Cu3NbS4", "space_group": "P-43m", "property": "an insulator's quasiparticle gap, as photoemission measures it", "method": {"name": "G₀W₀, starting from the crystal as relaxed in r²SCAN", "program": "dft", "settings": {"start": "HSE06"}, "as_run": ["G₀W₀ from HSE06, by the DFT code, on the structure that r²SCAN relaxed in the DFT code, with the screening's full dependence on frequency and without spin–orbit coupling or phonons."], "by_quantity": ["band gap, least direct gap: G₀W₀ from HSE06"], "in_general": "One step of many-body perturbation theory corrects a starting functional's band edges for screened exchange and correlation. Excitons, phonons and spin–orbit coupling, which usually lower absorption edges, are left out. Started from r²SCAN it averaged 0.1 eV above 24 simple solids' measured gaps, and started from HSE06 0.3, scattering by 0.2. Those tests extrapolated the basis, where this calculation takes the DFT code's correction for it, and their errors needn't hold where compact d or f levels form a band edge. The DFT code calculates the quasiparticle levels. Our own scripts extrapolate them in k-points, apply the DFT code's correction for the incomplete basis, interpolate the corrections onto the crystal's denser bands, and for heavy atoms may estimate spin–orbit coupling from its effect in r²SCAN."}, "notes": ["G₀W₀ from HSE06, by the DFT code, on the structure that r²SCAN relaxed in the DFT code, with the screening's full dependence on frequency and without spin–orbit coupling or phonons."], "caution": "Some of these results are doubtful; see the notes after them.", "values": {"band_gap_by_G₀W₀_from_HSE06_in_eV": 3.02, "least_direct_gap_by_G₀W₀_from_HSE06_in_eV": 3.51, "excess_of_the_least_direct_gap_over_the_band_gap_by_G₀W₀_from_HSE06_in_eV": 0.48}, "structure": {"cell": {"a": 5.485}, "sites": [["Cu", "3c", 0, 0.5, 0.5], ["Nb", "1b", 0.5, 0.5, 0.5], ["S", "4e", 0.2568, 0.2568, 0.2568]], "relaxed_in": "r²SCAN", "starting_structure": "a measured one from the Crystallography Open Database"}, "notes_on_the_results": {"notes": ["Band gap by G₀W₀: 3.02 eV, indirect, from R to X. The least direct gap is 3.51 eV, at X.", "In HSE06, G₀W₀'s two edge states lie 2.63 eV apart. With bare exact exchange in place of HSE06's exchange and correlation they would lie 10.0 eV apart, so screening takes back 7.0 eV. The quasiparticles' weights Z are 0.76 at the top and 0.78 at the bottom.", "Convergence: 32 k-points, with the screening and the empty bands cut off at 100 eV, give an unconverged 2.89 eV between the final edge states. Extrapolating the mesh, from 16 and 32 points, changes that by −0.01 eV. The DFT code's own correction for the incomplete basis, taken from two further runs on that finer mesh, one without it and one with it and with the program's own choice of bands and screening cutoff, changes those states' separation by +0.14 eV. The numerical error is about ±0.25 eV, mostly from the basis. That error's share from the basis isn't measured for this crystal, but is taken as 40% of the correction, and at least 0.25 eV.", "The compact d levels of Cu converge very slowly with the basis in GW, so where they form a band edge, the gap rests on the DFT code's correction for that basis, and may be off by a few tenths of an eV. Spin–orbit coupling narrows r²SCAN's gap by 0.04 eV."], "on_the_method": {"caveats": ["The compact d levels of Cu converge very slowly with the basis in GW, so where they form a band edge, the gap rests on the DFT code's correction for that basis, and may be off by a few tenths of an eV.", "The numerical error is about ±0.25 eV, mostly from the basis. That error's share from the basis isn't measured for this crystal, but is taken as 40% of the correction, and at least 0.25 eV."], "uncertainty_of_the_calculation": {"band gap": "0.25 eV"}}}, "run_times": {"this_calculation": ["G₀W₀@HSE06 quasiparticle energies with their ground state, 2 runs (8 atoms, 422 bands, 100 eV screening cutoff): 44 s (16 k-points) and 60 s (32 k-points) on 4 vCPUs (AMD EPYC).", "G₀W₀@HSE06 quasiparticle energies without the basis correction, with their ground state (8 atoms, 32 k-points, 422 bands, 100 eV screening cutoff): 39 s on 4 vCPUs (AMD EPYC).", "G₀W₀@HSE06 quasiparticle energies with the basis correction, with their ground state (8 atoms, 32 k-points, 277 bands, 101 eV screening cutoff): 35 s on 4 vCPUs (AMD EPYC).", "r²SCAN single point with band energies (8 atoms, 54 k-points, bands at 3 k-points): 5 s on 4 vCPUs (AMD EPYC).", "r²SCAN+SOC single point with band energies (8 atoms, 54 k-points, with a search for the band edges over many further k-points): 15 s on 16 vCPUs (AMD EPYC).", "Together these used 16 vCPU-minutes."]}}